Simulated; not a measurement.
{"formula": "PtSi", "space_group": "Pnma", "property": "relaxed structure and ground state", "method": {"name": "B3LYP", "program": "dft", "in_general": "The crystal is relaxed with density functional theory in a plane-wave PAW code, using B3LYP, a hybrid functional that was fitted to molecules, with a fifth of exact exchange, with spin. DFT starts from a learned potential's guess (PET-MAD or PET-OMat) where that lies near the starting structure, and from the starting structure too where the guess goes far. A few collinear magnetic orders are tried wherever a moment survives, and the relaxation keeps the starting symmetry unless such an order lowers it. All this is at 0 K, for perfectly ordered crystals, without zero-point energy, spin–orbit coupling, a Hubbard U or long-range dispersion forces. Here r²SCAN relaxes each crystal first and searches its magnetic orders. B3LYP then relaxes it again on a coarser k-mesh, and its energy is corrected to the usual mesh by the change that r²SCAN shows between the two. In HSE06, where we tested it, that leaves an error of about 2 meV per atom in an insulator, and up to 20 in a metal. Where both functionals give a crystal no moments and a gap of over 0.15 eV, and r²SCAN shows that the coarser mesh displaces its structure, that is corrected in the same way."}, "notes": ["B3LYP began from r²SCAN's result, and ran on a coarser k-mesh. Its energy is corrected to the usual mesh by the change that r²SCAN shows between the two, which in a metal leaves it uncertain by 5 to 20 meV per atom."], "structure": {"cell": {"a": 5.789, "b": 3.625, "c": 6.029}, "sites": [["Pt", "4c", 0.0189, 0.25, 0.1961], ["Si", "4c", 0.3194, 0.25, 0.9186]], "relaxed_in": "B3LYP", "starting_structure": "a measured one from the Crystallography Open Database", "before_relaxation": {"space_group": "Pnma", "cell": {"a": 5.577, "b": 3.587, "c": 5.916}, "sites": [["Pt", "4c", 0.0044, 0.25, 0.1922], ["Si", "4c", 0.323, 0.25, 0.917]]}}, "values": {"volume_Å3_per_atom": 15.81, "density_g_per_cm3": 11.72, "formation_energy_eV_per_atom": -0.626, "band_gap_eV": 0.0, "magnetic_order": "none"}, "measured": ["Measured at an unlisted temperature: a = 5.577 Å, b = 3.587 Å and c = 5.916 Å (Graeber et al., Acta Crystallographica B 29, 1991, 1973; COD 2106969). The relaxed volume is 6.9% larger. In the measured cell, the relaxed fractional coordinates put every atom within 0.09 Å of its measured place."], "notes_on_the_results": {"notes": ["Relaxed PtSi: space group Pnma, 8 atoms in the primitive cell, 15.81 Å³ per atom, 11.72 g/cm³", "Neighbours: Pt has 6 Si at 2.41 to 2.76 Å and 4 Pt (2 at 2.97 and 2 at 2.99 Å). Si has 6 Pt at 2.41 to 2.76 Å. The shortest Si–Si distance is 2.94 Å.", "Formation energy: −0.626 eV per atom, from fcc Pt (space group Fm-3m, ferromagnetic in the lowest state that our search found in B3LYP, unlike the real metal) and Si (space group Fd-3m).", "Magnetism: no moments. No lower state with moments came from a search in r²SCAN, or from a start with high spins in B3LYP.", "r²SCAN had relaxed the crystal to 15.08 Å³ per atom.", "Band gap (B3LYP): none, so it is a metal."]}, "run_times": {"this_calculation": ["r²SCAN single point, 7 runs (8 atoms): from 5 s (108 k-points) to 14 s (756 k-points) on 4 vCPUs (Intel Xeon), summing to 70 s.", "r²SCAN relaxation, 2 runs (8 atoms): 12 s (756 k-points, 5 steps) and 13 s (320 k-points, 6 steps) on 16 vCPUs (Intel Xeon).", "B3LYP single point, 3 runs (8 atoms, 108 k-points): from 44 s to 88 s (spin-polarised) on 16 vCPUs (Intel Xeon), summing to 3.2 min.", "B3LYP relaxation (8 atoms, 108 k-points, 7 steps): 3.2 min on 16 vCPUs (Intel Xeon).", "Together these used 1.9 vCPU-hours."]}}